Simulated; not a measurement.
{"formula": "Sr3CaIrO6", "space_group": "R-3c", "property": "band gap and magnetic moments under pressure", "method": {"name": "r²SCAN, from cells of slightly less and more volume with the shape and atoms relaxed, at 0 K", "program": "dft", "known_error": "In our tests of r²SCAN on nine mostly stiff crystals without moments, the gap's dE/d ln V was on average 1.0 eV from the measured one and its dE/dP 7 meV per GPa, though a soft crystal's error per GPa can be many times that, and those tests say nothing of a magnet's slopes."}, "notes": ["The remaining notes are on the crystal's structure and ground state.", "The ground state's two gaps alone don't show whether spin–orbit coupling has inverted the bands.", "The magnetic orders were compared without spin–orbit coupling, which is strong on Ir, and can change which is lowest.", "r²SCAN can choose the wrong magnetic order, or give one to a crystal that really has none."], "caution": "Some of these results are doubtful; see the notes after them.", "structure": {"cell": {"a": 9.743, "c": 11.459}, "sites": [["Sr", "18e", 0.3639, 0, 0.25], ["Ca", "6a", 0, 0, 0.25], ["Ir", "6b", 0, 0, 0], ["O", "36f", 0.0239, 0.1798, 0.3946]], "relaxed_in": "r²SCAN", "starting_structure": "a calculated one from the Materials Project"}, "values": {"gap_slope_with_pressure_meV_per_GPa": -8.7, "gap_slope_with_log_volume_eV": 0.98, "least_direct_gap_slope_with_log_volume_eV": 0.78, "log_moment_slope_with_log_volume": 0.07, "hydrostatic_bulk_modulus_GPa": 113}, "ground_state": {"method": "r²SCAN", "program": "dft", "energy_above_hull_meV_per_atom": 0, "band_gap_eV": 0.14, "band_gap_with_spin_orbit_eV": 0.09, "magnetic_order": "ferromagnetic"}, "notes_on_the_results": {"notes": ["With 1% less and more volume (steps of 0.01 in ln V), and the shape and atoms relaxed, in the same magnetic order, the pressure changes by +1.15 and −1.10 GPa, which is a bulk modulus of 113 GPa. Each 1% of volume changes a by 0.37% and c by 0.26%.", "The r²SCAN gap changes by −10 meV when squeezed and by +9 meV when stretched, so dE/d ln V is 0.98 eV and dE/dP is −8.7 meV per GPa.", "The least direct gap changes by −8 meV when squeezed and by +7 meV when stretched, so its dE/d ln V is 0.78 eV and its dE/dP is −6.9 meV per GPa.", "The integral of the spin density's size, which is 0.10 μB per atom, changes by −0.07% when squeezed and by +0.07% when stretched, so d ln m/d ln V is 0.07. The net moment doesn't change.", "A slope of under 1 eV in the volume is within the method's error, so even its sign is unsure.", "Spin–orbit coupling may invert the bands, and these values, which leave it out, could then be far off.", "The remaining notes are on the crystal's structure and ground state.", "A distortion to a lower symmetry strains the crystal by up to 0.8% and shifts atoms by up to 0.03 Å, which is averaged out in the structure that is given.", "Without a U, the gap in r²SCAN of a compound with moments on an open d shell can be several times too narrow."]}, "run_times": {"this_property": ["r²SCAN relaxation in a fixed cell, 7 runs (22 atoms, 128 k-points, spin-polarised): from 23 s (1 step) to 72 s (5 steps) on 16 vCPUs (AMD EPYC), summing to 5.7 min.", "r²SCAN single point with band energies, 3 runs (22 atoms, 128 k-points, bands at 134 k-points, spin-polarised): 37 to 43 s each on 16 vCPUs (AMD EPYC), summing to 2.0 min.", "Together these used 2.0 vCPU-hours."]}}